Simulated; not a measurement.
{"formula": "Ca2Pd3PtSb4", "space_group": "P-4m2", "property": "electric field gradients and quadrupole couplings", "method": {"name": "r²SCAN", "program": "our DFT code", "known_error": "These runs use's own PAW data, which differ from the ground state's."}, "notes": ["The gradients are for atoms at rest. Vzz is the tensor's principal value of largest size. A coupling is the size of eQVzz/h, for the isotope's tabulated quadrupole moment Q (Stone, IAEA, INDC(NDS)-0833, 2021). A site's number counts its element's sites in the structure's order.", "Spin–orbit coupling is left out, which can move the gradients at and beside Pt and Sb. In our tests it moved some heavy elements' by next to nothing, and Bi's in Bi₂Se₃ by over half.", "We haven't compared a gradient at Pt with measurement, so the known error doesn't cover it."], "caution": "Some of these results are doubtful; see the notes after them.", "values": {"sites": {"Ca": {"Vzz_1e21_V_per_m2": 0.41, "asymmetry": 0.41, "isotope": "43Ca", "quadrupole_coupling_size_MHz": 0.402, "highest_NQR_line_MHz": 0.085}, "Pd1": {"Vzz_1e21_V_per_m2": 0.54, "asymmetry": 0.0, "isotope": "105Pd", "quadrupole_coupling_size_MHz": 8.67, "highest_NQR_line_MHz": 2.6}, "Pd2": {"Vzz_1e21_V_per_m2": -1.97, "asymmetry": 0.11, "isotope": "105Pd", "quadrupole_coupling_size_MHz": 31.4, "highest_NQR_line_MHz": 9.41}, "Pt": {"Vzz_1e21_V_per_m2": -1.86, "asymmetry": 0.0, "Vzz_axis": "along c"}, "Sb1": {"Vzz_1e21_V_per_m2": -17.7, "asymmetry": 0.0, "isotope": "121Sb", "quadrupole_coupling_size_MHz": 232, "highest_NQR_line_MHz": 69.7}, "Sb2": {"Vzz_1e21_V_per_m2": -17.3, "asymmetry": 0.0, "isotope": "121Sb", "quadrupole_coupling_size_MHz": 227, "highest_NQR_line_MHz": 68.2}, "Sb3": {"Vzz_1e21_V_per_m2": 2.68, "asymmetry": 0.26, "isotope": "121Sb", "quadrupole_coupling_size_MHz": 35.2, "highest_NQR_line_MHz": 10.4}}}, "structure": {"cell": {"a": 4.574, "c": 10.819}, "sites": [["Ca", "2g", 0, 0.5, 0.2326], ["Pd", "1a", 0, 0, 0], ["Pd", "2g", 0, 0.5, 0.6325], ["Pt", "1b", 0.5, 0.5, 0], ["Sb", "1c", 0.5, 0.5, 0.5], ["Sb", "1d", 0, 0, 0.5], ["Sb", "2g", 0, 0.5, 0.8711]], "relaxed_in": "r²SCAN", "starting_structure": "a calculated one from the Alexandria database"}, "ground_state": {"method": "r²SCAN", "program": "our DFT code", "energy_above_hull_meV_per_atom": 68, "magnetic_order": "none"}, "notes_on_the_results": {"notes": ["At Pt, a coarser mesh of k-points changes the gradient by 5%.", "By Löwdin's projections in our DFT code, Pt's d orbitals hold 9.15 electrons, and dxy + dx²−y² − (dxz + dyz)/2 − dz² is −0.01, with z along the axis of Vzz. These counts move charge from anions to cations, so they compare only between sites with like neighbours, and to about 0.03 electron. A positive imbalance makes Vzz more positive, but uneven p orbitals, which aren't counted, often outweigh it.", "The gradient at Pd1, Pd2 and Pt is what is left of large parts that cancel. In our repeats of gradients over 0.3 × 10²¹ V/m² that passed our other checks, our DFT code's and VASP's sizes differed by over a quarter at 3 of 36 sites of Pd.", "At Ca, Pd1, Pd2, Sb1, Sb2 and Sb3, a coarser mesh of k-points may change the gradient by up to a quarter, or by 0.04 × 10²¹ V/m² where it is small."]}, "run_times": {"this_property": ["Our DFT code, r²SCAN single point with electric field gradients (10 atoms, 1,690 k-points): 2.1 min on 4 vCPUs (Intel Xeon).", "Our DFT code, r²SCAN single point with electric field gradients on a coarser k-mesh as a check (10 atoms, 784 k-points): 2.2 min on 4 vCPUs (Intel Xeon).", "Our DFT code, r²SCAN single point (10 atoms, 384 k-points): 54 s on 4 vCPUs (AMD EPYC).", "Together these used 21 vCPU-minutes."]}}